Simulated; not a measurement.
{"formula": "Au13Ge2", "space_group": "P-1", "property": "Bader charges", "method": {"name": "r²SCAN, with Bader's analysis of the density", "program": "our DFT code", "known_error": "In our tests on over 100 crystals, our DFT code's and VASP's mean charges of an element differed by 0.01 e in the median, and by about 0.3 e at most, in perchlorates, where our DFT code's match a calculation with all the electrons."}, "notes": ["Sites are numbered by element in the order of the structure's list, and are given only where an element's atoms differ by 0.05 e or more.", "A Bader charge is not an oxidation state: in a salt it's usually smaller, and in an alloy it also counts how the atoms share the space.", "Our own script averages the atoms' charges, and gives any maximum of the density on a bond between two like atoms of a non-metal or metalloid to those atoms.", "Electrons between the atoms, as in an electride, count as an atom's unless the density has a maximum there.", "The values leave out spin–orbit coupling."], "values": {"mean_charges_e": {"Au": -0.1, "Ge": 0.62}, "charges_of_unlike_sites_e": {"Au1": -0.22, "Au2": -0.04, "Au3": -0.08, "Au4": -0.1, "Au5": -0.16, "Au6": -0.05, "Au7": -0.08}, "mean_basin_volumes_Å3": {"Au": 18.9, "Ge": 14.1}}, "structure": {"cell": {"a": 5.381, "b": 7.037, "c": 7.665, "alpha": 99.97, "beta": 98.57, "gamma": 102.79}, "sites": [["Au", "1a", 0, 0, 0], ["Au", "2i", 0.041, 0.6916, 0.7292], ["Au", "2i", 0.1973, 0.7223, 0.3975], ["Au", "2i", 0.2541, 0.1383, 0.5008], ["Au", "2i", 0.2749, 0.595, 0.0385], ["Au", "2i", 0.4969, 0.5779, 0.6884], ["Au", "2i", 0.5084, 0.9937, 0.8041], ["Ge", "2i", 0.2043, 0.2512, 0.8292]], "relaxed_in": "r²SCAN", "starting_structure": "a calculated one from the Alexandria database"}, "ground_state": {"method": "r²SCAN", "program": "our DFT code", "energy_above_hull_meV_per_atom": 71, "magnetic_order": "none"}, "run_times": {"this_property": ["Our DFT code, r²SCAN single point with Bader charges (15 atoms, 315 k-points): 55 s on 16 vCPUs (Intel Xeon)."]}}